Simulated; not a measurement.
{"formula": "Sb2S3", "space_group": "C2/m", "property": "point defect", "of": {"defect": "Sb on S's site", "site": ["S", "4i", 0.4301, 0, 0.1468]}, "method": {"name": "r²SCAN+rVV10 supercell at one k-point, searched from several starting structures in PBEsol, corrected for its size, and set against HSE06's band edges", "program": "VASP 6.6.1, with our DFT code for the band edges and the permittivity, and pydefect 0.10.1 for the correction", "known_error": "This sort of defect wasn't checked systematically, but donors' levels deeper than 0.1 eV were 0.4 eV from measured ones on average, and anion vacancies' 0.6 eV; formation energies were 0.5 eV off for Schottky and Frenkel pairs, nearly all in halides, and a like calculation of neutral oxygen vacancies was 0.8 eV off."}, "notes": ["Only the nearest neighbours are listed, so longer bonds may be left out.", "The remaining notes are on the crystal's structure and ground state.", "The gap in r²SCAN+rVV10 is typically 20 to 30% too narrow, by our tests."], "caution": "Some of these results are doubtful; see the notes after them.", "values": {"host_band_gap_eV": 1.76, "stable_charges": [1, -1], "transition_levels": [{"charges": "+1/-1", "above_valence_band_eV": 1.26, "below_conduction_band_eV": 0.5}], "formation_energy_with_fermi_level_at_valence_band_top_eV": {"+1": -0.62, "0": 0.8, "-1": 1.91}, "formation_energy_with_fermi_level_in_mid_gap_eV": 0.26, "growth_for_these_energies": {"favours_the_defect": "most", "chemical_potentials_from_elements_at_0_K_eV": {"Sb": -0.04, "S": -0.44}, "in_equilibrium_with": ["solid SbS (structure by analogy)"]}, "opposite_growth": {"chemical_potentials_from_elements_at_0_K_eV": {"Sb": -0.46, "S": -0.16}, "in_equilibrium_with": ["solid SbS₂ (structure by analogy)"], "adds_to_formation_energy_eV": 0.69}, "capture_of_a_carrier": {"charge_before": -1, "captures": "hole", "zero_phonon_line_eV": 1.11, "relaxation_energy_eV": 0.17, "mean_phonon_energy_meV": null, "huang_rhys_factor": null, "classical_barrier_to_nonradiative_capture_eV": null, "emission_peak_if_radiative_eV": 0.94, "emission_width_at_300_K_eV": 0.22}}, "structure": {"cell": {"a": 14.374, "b": 3.793, "c": 9.482, "beta": 97.82}, "sites": [["Sb", "4i", 0.0068, 0, 0.2928], ["Sb", "4i", 0.2461, 0, 0.6832], ["S", "4i", 0.1509, 0, 0.1715], ["S", "4i", 0.3533, 0, 0.5034], ["S", "4i", 0.4301, 0, 0.1468]], "relaxed_in": "r²SCAN+rVV10", "starting_structure": "a guess, made by putting other elements into another crystal's structure, and relaxing or resizing it with learned potentials"}, "ground_state": {"method": "r²SCAN+rVV10", "program": "our DFT code", "energy_above_hull_meV_per_atom": 41, "magnetic_order": "none"}, "notes_on_the_results": {"notes": ["Charges from +1 to −1 were calculated, in a supercell of 50 atoms whose images lie 9.5 Å apart. There, at one mean-value k-point, away from Γ, VASP relaxed eleven defect structures with PBEsol, and then, with r²SCAN+rVV10, the best at each charge that the defect held. A relaxation stops, often at its first step in the second functional, once it is predicted to gain under 4 meV more in the first or 8 meV in the second, and that gain is counted. One that runs out of steps may have up to 50 meV left. The size correction (after Kumagai and Oba) uses a static permittivity of 7 to 92 by axis. Of three sites it is on the one that is lowest at a charge of −1, by 0.00 and 0.55 eV in PBEsol. Its other charges were started only there, and on another site its levels may differ.", "Aligned by the mean electrostatic potential, HSE06's valence-band top lies 0.26 eV below r²SCAN+rVV10's, and its conduction-band bottom 0.16 eV above r²SCAN+rVV10's, whose gap is 1.34 eV with the supercell's settings. These values leave out spin–orbit coupling, which narrows the ground state's gap by 0.04 eV. Unless it is said below, a deep level stays put while those edges move, so its depth changes by that edge's shift.", "The level (+1/−1) takes more than one electron at once (negative U), and there the charge 0 lies 0.15 eV higher.", "At a charge of −1, it has 2 Sb at 2.85 Å and 2 S at 3.28 Å, where S had 2 Sb at 2.51 Å, and lies 0.6 Å off the site. At a charge of +1, it has 1 S at 2.47 Å and 2 Sb at 2.93 Å, where S had 2 Sb at 2.51 Å, and lies 0.8 Å off the site.", "At a charge of −1 the defect can capture a hole from the valence-band top, which frees 1.11 eV. The atoms then move, by 6.7 amu^½ Å in mass-weighted distance, and give 0.17 eV to phonons, so the emission peaks at 0.94 eV. Of that relaxation, 0.10 eV is the correction for the cell's size, mostly for the ions' polarisation beyond it. The motion and its forces are only those within the cell. They relax too little within the cell for the phonons' energy to be told from noise, but by a classical estimate the band is 0.22 eV wide at half its height at 300 K. As it came, that energy is 29 meV, for a Huang–Rhys factor of 6.0, which is only for information. The two states' parabolas cross 1.3 eV up, which is the classical barrier to capture without light. Any error in HSE06's gap passes into these energies. This capture is at the level (0/−1), 1.11 eV above the valence-band top and 0.65 eV below the conduction-band bottom. That isn't among the levels above, since the state at a charge of 0 misses being stable by 0.15 eV where it comes nearest. In that state, with one unpaired electron, it has 3 S at 2.64 to 3.14 Å and 2 Sb at 2.90 Å, where S had 2 Sb at 2.51 Å, and lies 0.7 Å off the site. With so little relaxation the barrier can't be told from noise either. In our tests in GaN, this method's emission peaks were 0.15 to 0.9 eV too low.", "With the Fermi level less than 0.62 eV above the valence-band top its energy is below zero, so it would form until it had pushed the Fermi level back.", "The remaining notes are on the crystal's structure and ground state.", "Started from a learned potential's guess instead, DFT relaxes the crystal into another form, with space group C2/m and 24.91 Å³ per atom, which is 13 meV per atom lower.", "The crystal lies 41 meV per atom above another structure of this formula, one from the Materials Project in space group Pnma."]}, "run_times": {"this_property": ["Our DFT code, r²SCAN single point, 2 runs (10 atoms): 8 s (40 k-points) and 14 s (144 k-points) on 4 vCPUs (AMD EPYC).", "Our DFT code, r²SCAN single point with band energies (10 atoms, 40 k-points, bands at 98 k-points): 8 s on 16 vCPUs (AMD EPYC).", "Our DFT code, r²SCAN single point with band energies, 4 runs (10 atoms): from 8 s (40 k-points, bands at 10 k-points) to 21 s (80 k-points, bands at 4 k-points) on 4 vCPUs (AMD EPYC), summing to 55 s.", "Our DFT code, HSE06 single point with band energies (10 atoms, 60 k-points, bands at 6 k-points): 2.8 min on 16 vCPUs (AMD EPYC).", "Our DFT code, r²SCAN DFPT Γ-point phonons, permittivity and Born charges with their ground state (10 atoms, 108 k-points, further k-points of its own for the field's response): 50 s on 16 vCPUs (AMD EPYC).", "Our DFT code, r²SCAN DFPT Γ-point phonons with their ground state (10 atoms, 432 k-points): 79 s on 16 vCPUs (AMD EPYC).", "pydefect, finite-size charge corrections, 11 runs: 2 to 4 s each on 4 vCPUs (AMD EPYC), summing to 35 s.", "Its runs, timed or not, include those on the perfect crystal, and any on an element, but not those behind its hull of competing phases."]}}